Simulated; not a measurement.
{"formula": "Ag2SiTeS4", "space_group": "P1", "property": "band gap", "method": {"name": "HSE06, without phonons or spin–orbit coupling, but for the values that name the coupling", "program": "dft", "known_error": "In our tests on 80 compounds of Cu or Ag, HSE06 missed the measured gap by 0.35 eV on average, and was usually too narrow."}, "notes": ["HSE06's band edges were sought on its k-mesh, at points where the ground state's bands lie at or near their edges, and where its own levels pointed to a narrower gap. So a place that symmetry doesn't fix is usually taken from those bands, and is only rough.", "The change that spin–orbit coupling makes to the gap is from HSE06 made self-consistent with it.", "Coordinates of k are in the reciprocal axes of the conventional cell."], "caution": "The crystal's structure or ground state is in some doubt; see the notes after the results.", "values": {"band_gap_eV": 1.88, "gap_type": "indirect", "valence_top_at": "near k = (0.42, −0.21, 0.11)", "conduction_bottom_at": "near k = (−0.06, 0.19, 0.29)", "least_direct_gap_eV": 1.99, "least_direct_gap_at": "zone-boundary point k = (0, 0, 0.5)", "band_gap_with_spin_orbit_eV": 1.76, "least_direct_gap_with_spin_orbit_eV": 1.99}, "structure": {"cell": {"a": 5.889, "b": 6.099, "c": 6.339, "alpha": 107.43, "beta": 114.64, "gamma": 106.56}, "sites": [["Ag", "1a", 0, 0, 0], ["Ag", "1a", -0.0415, 0.314, 0.5721], ["Si", "1a", 0.3673, 0.8743, 0.6655], ["Te", "1a", 0.6121, 0.4493, 0.2135], ["S", "1a", 0.0026, -0.1126, 0.3839], ["S", "1a", 0.3082, 0.8227, 0.9568], ["S", "1a", 0.4356, 0.5498, 0.5313], ["S", "1a", 0.7343, 0.2305, 0.8412]], "relaxed_in": "r²SCAN+rVV10", "starting_structure": "a calculated one from the Alexandria database"}, "ground_state": {"method": "r²SCAN+rVV10", "program": "dft", "energy_above_hull_meV_per_atom": 59, "band_gap_eV": 1.33, "band_gap_with_spin_orbit_eV": 1.21, "magnetic_order": "none"}, "notes_on_the_results": {"notes": ["The remaining notes are on the crystal's structure and ground state.", "The crystal's relaxation moved far from the starting structure."]}, "run_times": {"this_property": ["HSE06 single point with band energies, 2 runs (8 atoms): 41 s (100 k-points, bands at 11 k-points) and 46 s (3×3×3 k-mesh, bands at 5 k-points) on 16 vCPUs.", "HSE06+SOC single point with band energies (8 atoms, 3×3×3 k-mesh, bands at 5 k-points): 4.9 min on 16 vCPUs (Intel Xeon).", "Together these used 1.7 vCPU-hours."]}}